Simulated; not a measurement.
{"film": "amorphous In–Ga oxide (In:Ga = 1:1)", "defect": "one H in an oxygen vacancy", "method": "Plane-wave PAW DFT in VASP 6.6.1, with the potentials In_d, Ga_d_GW, Zn, O and H, at 450 eV, in a periodic amorphous cell of about 72 metal atoms, made self-consistent at the one k-point (¼, ¼, ¼). Each run begins with a rough one in PBEsol, which in a charged cell gives a BRMIX warning, as it starts from neutral atoms. Every run is a single point at a structure that r²SCAN relaxed in our DFT code, in a cell that a learned potential had quenched. A defect's structure is a minimum from a search about one site. It needn't be the lowest there, nor its charge the stable one. The cell has one defect for about 100 O, and a uniform background cancels any charge. Its O are matched to the perfect film's by the least movement, which also names any vacant site, and a distance from the defect is from the nearest of that site and its H. r²SCAN and LAK are meta-GGAs, and HSE06 is a screened hybrid. A shift is a core electron's binding energy, as XPS sees it, less its element's mean in the perfect cell. An initial-state shift has no hole, and is that of the depth of r²SCAN's 1s level, for the metals too. A shift with the hole comes from the cost in total energy of taking an electron from one atom's O 1s, In 3d, Ga 2p or Zn 2p shell and out of the cell, while the valence electrons relax, without spin, and the atoms and the other core electrons are held. That cost less the 1s level's depth is set against its mean over eight O, or two atoms of that metal, drawn at random from the perfect cell, and the difference is added to the initial-state shift. A defect's cell is aligned with the perfect one on the levels of the half of the atoms that lie furthest from the defect. The atoms described are any hydroxyl's O, the nearest metal to any H on metal and, where electrons are trapped, the nearby metal or pair of metals whose spheres gain most s electrons in r²SCAN. Beside an H, those must also match the metals that hold the electrons in our DFT code. If that leaves no O or no metal, the most changed one is added, which is that within 4 Å whose 1s level the defect moves most, up or down. In, Ga and Zn count as bonded to O within 2.65, 2.35 and 2.5 Å, and to H within 2.45, 2.2 and 2.25, and H to O within 1.3.", "film's_making": "The film is modelled by 8 cubic, periodic and stoichiometric cells of 180 atoms, with no surface and no hydrogen of their own. A learned potential cooled each from a melt, at 10 K/ps from 1,900 to 700 K, at no pressure. r²SCAN relaxed the cells to zero pressure, though a cube keeps a shear stress of about 1 GPa, and aged them: it put a vacancy (neutral, and +2) or a proton at each O, or a hydride beside each metal atom, relaxed, undid that and relaxed again, and kept any form that was over 0.04 eV lower with no O–O or metal–metal bond. A wider search can still find lower ones. A sputtered or ALD film isn't made so, and its structure may differ.", "known_errors": "An initial-state shift can have the wrong sign beside a defect: in our first 450 or so defects, r²SCAN's hole added 0.4 to 1.0 eV at a hydroxyl, and took 0.3 to 1.0 eV from a metal with trapped electrons, 0.2 ± 0.1 from a hydride's metal and 0.1 ± 0.2 from an O beside a vacancy. Beside a charged defect that was alone, with no free carriers, the shifts would be roughly 0.2 eV higher for each positive charge and lower for each negative one, which can be 100% of them, and that isn't added. The few drawn atoms leave the zero of the shifts with a hole unsure by about 0.04 eV, or 8% of a shift of 0.5 eV. In five defects' cells, a cutoff of 600 eV or four k-points moved r²SCAN's shifts by at most 0.01 eV, or 2% of their mean size. Between gases, such shifts were within about 5% of those of PySCF with all electrons, though each metal had only two or three gases. No larger cell was tried, and no second code has repeated a film.", "lab_check": "Against hydroxyls' measured O 1s shifts in eight crystalline hydroxides and oxyhydroxides, r²SCAN's were 14% (0.16 eV) off on average, mostly too small, which passes our bar of 25%. LAK's and HSE06's were 12% off. In amorphous InGaZnO₄, ZnGa₂O₄ and ZnAl₂O₄, seven separations of O 1s from a metal's line, less the same in that metal's own oxide, were 92% (0.23 eV) off in r²SCAN, which misses that bar, though the sources themselves scatter by 0.1 to 0.3 eV. The shifts of metal–metal bonds in GaSe and InSe had the right sign and were 33% too small, but are too few for a test. No shift at a vacancy or a hydride was checked.", "series": "XPS shifts: single H atoms in oxygen vacancies in amorphous In–Ga oxide (In:Ga = 1:1)", "cell": {"name": "cell 3, site 111, from a later search", "atoms_with_no_defect": "In36 Ga36 O108", "side_Å": 13.2, "film's_density_g/cm³": 6.02}, "charge": "−1", "hydrogen_is": "H on metal", "metals_about_the_vacant_site_in_the_perfect_film": "InGa2", "atoms_within_4_Å_of_the_defect_or_described_below,_by_their_numbers_in_this_cell,_xyz_in_Å": "the vacant site: -0.49 -1.41 -0.67; H 179: 0.00 0.00 0.00; Ga 66: -0.85 -2.92 -0.52; Ga 54: -0.16 -1.04 -2.16; In 13: -1.48 -0.33 1.05; In 10: 0.22 1.88 -0.60; O 164: 2.36 0.69 0.10; O 152: -1.92 1.63 -0.07; O 167: 0.36 0.78 -2.37; O 94: 0.01 -0.08 2.55; O 165: -1.77 -2.37 1.32; O 113: -3.09 -0.67 -0.50; O 131: 1.72 -1.47 -2.26; O 83: 0.24 -3.91 0.65; In 14: 1.83 0.77 2.24; O 173: -1.29 -1.40 -3.64; O 79: -2.03 -4.06 -1.41; Ga 44: 2.90 -0.29 -1.35; O 75: 1.26 2.72 1.20; Ga 52: -3.40 1.06 -1.12; O 128: -2.62 0.63 2.64; Ga 59: -0.59 -3.80 2.31; Ga 39: -4.36 -1.94 -0.85; In 31: 2.11 -3.35 -2.91; O 122: -0.31 3.92 -0.63", "about_this_form": ["Its H is bonded as at charge +1, and metals nearby trap the two further electrons. Except in Ga-rich films with no In, such forms nearly always lie over their site's form at +1 in HSE06, even with the Fermi level at the conduction edge."], "atoms": [{"line": "O 1s of atom 152", "is": "the most changed O within 4 Å", "neighbours_(and_how_many_O_each_metal_has)": "Ga at 1.89 Å (4 O), In at 2.09 Å (5 O), In at 2.22 Å (5 O), In at 2.30 Å (5 O)", "from_the_defect_Å": 2.52, "in_the_perfect_film": "Ga at 1.96 Å (4 O), In at 2.16 Å (6 O), In at 2.20 Å (5 O), In at 2.21 Å (6 O)", "moved_from_there_Å": 0.24, "initial-state_shift_in_r²SCAN_eV": 0.29, "of_which_the_change_from_the_perfect_film_eV": -0.51, "shift_with_the_hole_eV": {"r²SCAN": 0.2, "LAK": 0.21, "HSE06": 0.2}}, {"line": "In 3d of atom 13", "is": "the nearest metal to an H on metal", "neighbours": "O at 2.08, 2.13, 2.18, 2.26 and 2.30 Å; H at 1.84 Å; nearest metal Ga at 3.09 Å", "from_the_defect_Å": 1.84, "in_the_perfect_film": "O at 2.07, 2.09, 2.18, 2.18, 2.21 and 2.22 Å; nearest metal Ga at 2.97 Å", "moved_from_there_Å": 0.17, "initial-state_shift_in_r²SCAN_eV": -0.1, "of_which_the_change_from_the_perfect_film_eV": 0.21, "shift_with_the_hole_eV": {"r²SCAN": -0.27, "LAK": -0.29, "HSE06": -0.28}}, {"line": "Ga 2p of atom 66", "is": "a metal with a share of the trapped electrons", "neighbours": "O at 1.86, 1.88 and 2.13 Å; nearest metal Ga at 2.58 Å", "from_the_defect_Å": 1.56, "in_the_perfect_film": "O at 1.81, 1.82, 1.84 and 1.97 Å; nearest metal Ga at 2.84 Å", "moved_from_there_Å": 0.39, "s_electrons_gained_in_r²SCAN": 0.11, "initial-state_shift_in_r²SCAN_eV": 0.18, "of_which_the_change_from_the_perfect_film_eV": -0.05, "shift_with_the_hole_eV": {"r²SCAN": -0.26, "LAK": -0.27, "HSE06": -0.28}}, {"line": "Ga 2p of atom 54", "is": "a metal with a share of the trapped electrons", "neighbours": "O at 1.89, 1.91 and 1.93 Å; nearest metal Ga at 2.58 Å", "from_the_defect_Å": 1.56, "in_the_perfect_film": "O at 1.83, 1.84, 1.84 and 1.89 Å; nearest metal Ga at 3.15 Å", "moved_from_there_Å": 0.34, "s_electrons_gained_in_r²SCAN": 0.07, "initial-state_shift_in_r²SCAN_eV": 0.19, "of_which_the_change_from_the_perfect_film_eV": 0.17, "shift_with_the_hole_eV": {"r²SCAN": -0.26, "LAK": -0.28, "HSE06": -0.26}}], "other_atoms_within_4_Å": {"columns": "the atom (and its neighbours), its distance from the defect in Å, its initial-state shift in r²SCAN, and the change in that from the perfect film, in eV", "rows": ["In 10 (5 O and 1 H, was 5 O) 1.99 0.21 -0.23", "O 164 (In3Ga) 2.46 -0.20 -0.39", "O 167 (In2Ga) 2.52 -0.40 -0.25", "O 94 (In3) 2.55 -0.61 -0.24", "O 165 (InGa3) 2.56 0.20 -0.07", "O 113 (InGa2) 2.71 -0.01 0.04", "O 131 (InGa2) 2.72 0.33 -0.13", "O 83 (InGa2) 2.93 -0.42 -0.22", "In 14 (6 O) 3.00 -0.38 -0.07", "O 173 (In2Ga) 3.08 -0.20 -0.25", "O 79 (InGa2) 3.15 -0.13 -0.27", "Ga 44 (4 O) 3.22 -0.05 -0.11", "O 75 (In4Ga) 3.23 -0.37 -0.04", "Ga 52 (4 O) 3.73 -0.02 -0.19", "O 128 (In3Ga) 3.77 0.45 0.02", "Ga 59 (5 O) 3.82 -0.27 -0.08", "Ga 39 (4 O) 3.91 0.04 0.01", "In 31 (5 O) 3.94 0.29 -0.04", "O 122 (In2Ga) 3.98 -0.37 -0.08"]}, "initial-state_shifts_in_r²SCAN_of_the_cell's_107_O": {"mean_change_from_the_perfect_film_of_the_13_within_4_Å_eV": -0.18, "greatest_eV": {"here": 0.76, "at_the_same_sites_in_the_perfect_film": 0.81}, "number_over_+0.8_eV": {"here": 0, "at_the_same_sites_in_the_perfect_film": 1}}, "rough_addition_to_the_shifts_beside_the_defect_if_it_were_alone,_with_no_background_or_free_carriers,_as_a_point_charge_in_the_film's_calculated_static_permittivity_eV": -0.2, "mean_seconds_for_one_hole_on_16_vCPUs,_with_the_last_two_starting_from_r²SCAN's_orbitals": {"the start in PBEsol": 226, "r²SCAN": 337, "LAK": 396, "HSE06": 2142}, "run_times": ["r²SCAN ground state, with core levels and field gradients, in VASP, 2 runs (180 atoms): 501 to 577 s each on 16 vCPUs (Intel Xeon).", "single points with a core hole in r²SCAN, then LAK, then HSE06, in VASP, 4 runs (180 atoms): 2,678 to 3,640 s each on 16 vCPUs (Intel Xeon).", "LAK ground state, with core levels and field gradients, in VASP (180 atoms): 889 s on 16 vCPUs (AMD EPYC).", "HSE06 ground state, with core levels and field gradients, in VASP (180 atoms): 5,436 s on 16 vCPUs (Intel Xeon)."]}